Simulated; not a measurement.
{"formula": "Sn3As4", "space_group": "C2/m", "property": "Mössbauer parameters", "of": {"nucleus": "119Sn"}, "method": {"name": "r²SCAN+rVV10", "program": "dft", "known_error": "In our tests its isomer shifts missed 27 measured ones by 0.12 mm/s on average, and its splittings were typically a quarter off, and too large for tin(II)."}, "notes": ["The parameters are for atoms at rest. Velocities are for the γ ray of 23.87 keV. The splitting has the sign of eQVzz, for the excited level's tabulated quadrupole moment Q of −132 mb (Stone, IAEA, INDC(NDS)-0833, 2021). A site's number counts its element's sites in the structure's order.", "The isomer shift is against CaSnO₃ or SnO₂, from the density at the nucleus by a straight line that is fitted to the measured shifts of 27 sites. How well it ranks similar crystals hasn't been tested.", "Spin–orbit coupling is left out, which can move the gradients at and beside Sn. In our tests it moved some heavy elements' by next to nothing, and Bi's in Bi₂Se₃ by over half.", "Where the asymmetry is near 1, the signs and Vzz's axis say little."], "caution": "The crystal's structure or ground state is in some doubt; see the notes after the results.", "structure": {"cell": {"a": 14.667, "b": 3.991, "c": 6.812, "beta": 116.31}, "sites": [["Sn", "2a", 0, 0, 0], ["Sn", "4i", 0.3102, 0, 0.2674], ["As", "4i", 0.0722, 0, 0.465], ["As", "4i", 0.3529, 0, 0.9247]], "relaxed_in": "r²SCAN+rVV10", "starting_structure": "a calculated one from the Open Quantum Materials Database"}, "values": {"sites": {"Sn1": {"isomer_shift_mm_per_s": 2.4, "quadrupole_splitting_mm_per_s": -0.66, "Vzz_1e21_V_per_m2": 7.85, "asymmetry": 0.27, "Vzz_axis": "towards a neighbouring As"}, "Sn2": {"isomer_shift_mm_per_s": 2.32, "quadrupole_splitting_mm_per_s": 0.17, "Vzz_1e21_V_per_m2": -1.85, "asymmetry": 0.87, "Vzz_axis": "along c (towards a neighbouring As)"}}, "mean_isomer_shift_mm_per_s": 2.35}, "ground_state": {"method": "r²SCAN+rVV10", "program": "dft", "energy_above_hull_meV_per_atom": 70, "magnetic_order": "none"}, "notes_on_the_results": {"notes": ["By Löwdin's projections, Sn1's valence shell holds 1.51 s and 2.16 p electrons, of which the p orbital along the axis of Vzz holds 0.69 electrons, and the two across it 0.73 each on average; Sn2's valence shell holds 1.50 s and 2.19 p electrons, of which the p orbital along the axis of Vzz holds 0.72 electrons, and the two across it 0.73 each on average. These counts move charge from anions to cations, so they compare only between sites with like neighbours, and to about 0.03 electron. In our tests an imbalance of under 0.2 electron followed the gradient poorly. In a few test crystals an s electron was worth about +3.6 mm/s of shift, and a p electron −0.4.", "The remaining notes are on the crystal's structure and ground state.", "Another structure of this formula, one from the Materials Project in space group P-43m, lies 56 meV per atom below the crystal."]}, "run_times": {"this_property": ["r²SCAN+rVV10 single point with electric field gradients, 2 runs (7 atoms): 18 s (1,080 k-points) and 39 s (2,304 k-points) on 16 vCPUs (Intel Xeon).", "r²SCAN+rVV10 single point (7 atoms, 512 k-points): 7 s on 16 vCPUs (AMD EPYC).", "Together these used 17 vCPU-minutes."]}}